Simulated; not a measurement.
{"series": "Cr on C's site in diamond, at each charge, as a scatterer of heat", "what_changes": "the charge", "about": "These values are gathered from the members' own records, and the series may have further members that aren't given here. A pair of members is compared in the methods that have both. The methods disagree on it if two put it in opposite orders, each by more than any stated margin, and it's otherwise too close to tell if one is within that margin. Signs are counted likewise. A percentage is null where the mean size is within the margin. Agreement between methods doesn't show that they're right.", "quantities": [{"quantity": "the thermal resistivity that 1e20 defects per cm³ add at 300 K, in m K/kW", "methods_and_checks": ["Each value is from VASP's force constants in that method, our T-matrix for one defect, and phono3py's Boltzmann equation, with our own sum over the three lowest branches. HSE06 and PBEsol take part of their force constants from r²SCAN, so the three aren't independent. Scattering by free carriers is left out, and for dopants that give them the measured added resistivity is typically four times r²SCAN's. For other impurities r²SCAN's is typically off by a factor of 1.6, either way. Both missed our pass mark of 1.5. Defects nearly always lower the conductivity, so the tally of signs says little here."], "members": [{"member": "a charge of +1", "note": "It's rough in r²SCAN, for a reason that its own record gives.", "r²SCAN": 1.78}, {"member": "a charge of 0", "r²SCAN": 1.43, "HSE06": 1.31, "PBEsol": 1.43}, {"member": "a charge of −1", "note": "It's rough in r²SCAN and HSE06, for a reason that its own record gives.", "r²SCAN": 1.42, "HSE06": 1.26}], "agreement": {"all methods": {"on_each_member's_sign": {"agree": 2, "disagree": 0}, "on_each_pair's_order": {"agree": 1, "disagree": 0}}, "HSE06 against r²SCAN": {"on_each_member's_sign": {"agree": 2, "disagree": 0}, "on_each_pair's_order": {"agree": 1, "disagree": 0}, "mean_difference": -0.14, "mean_absolute_difference_as_percent_of_the_mean_size": 9.8, "mean_absolute_difference_in_changes_between_members_as_percent_of_their_mean_size": 400.0}}}, {"quantity": "the fall in the conductivity, as a mean over directions, at 300 K with 1e20 defects per cm³, in per cent", "methods_and_checks": ["Each value is from VASP's force constants in that method, our T-matrix for one defect, and phono3py's Boltzmann equation, with our own sum over the three lowest branches. HSE06 and PBEsol take part of their force constants from r²SCAN, so the three aren't independent. Scattering by free carriers is left out, and for dopants that give them the measured added resistivity is typically four times r²SCAN's. For other impurities r²SCAN's is typically off by a factor of 1.6, either way. Both missed our pass mark of 1.5. Defects nearly always lower the conductivity, so the tally of signs says little here."], "members": [{"member": "a charge of +1", "note": "It's rough in r²SCAN, for a reason that its own record gives.", "r²SCAN": 80.1}, {"member": "a charge of 0", "r²SCAN": 76.3, "HSE06": 76.8, "PBEsol": 76.0}, {"member": "a charge of −1", "note": "It's rough in r²SCAN and HSE06, for a reason that its own record gives.", "r²SCAN": 76.2, "HSE06": 76.0}], "agreement": {"margin": 1.0, "all methods": {"on_each_member's_sign": {"agree": 2, "disagree": 0}, "on_each_pair's_order": {"agree": 0, "disagree": 0, "too_close_to_tell": 1}}, "HSE06 against r²SCAN": {"on_each_member's_sign": {"agree": 2, "disagree": 0}, "on_each_pair's_order": {"agree": 0, "disagree": 0, "too_close_to_tell": 1}, "mean_difference": 0.15, "mean_absolute_difference_as_percent_of_the_mean_size": 0.5, "mean_absolute_difference_in_changes_between_members_as_percent_of_their_mean_size": null}}}, {"quantity": "the guest's mean stiffness against being moved alone, as a change in per cent from that of the atom that it replaces", "methods_and_checks": ["Each value is from VASP's force constants in that method, our T-matrix for one defect, and phono3py's Boltzmann equation, with our own sum over the three lowest branches. HSE06 and PBEsol take part of their force constants from r²SCAN, so the three aren't independent. Scattering by free carriers is left out, and for dopants that give them the measured added resistivity is typically four times r²SCAN's. For other impurities r²SCAN's is typically off by a factor of 1.6, either way. Both missed our pass mark of 1.5."], "members": [{"member": "a charge of +1", "note": "It's rough in r²SCAN, for a reason that its own record gives.", "r²SCAN": -23.0}, {"member": "a charge of 0", "r²SCAN": -17.0, "HSE06": -22.0, "PBEsol": -20.0}, {"member": "a charge of −1", "note": "It's rough in r²SCAN and HSE06, for a reason that its own record gives.", "r²SCAN": -11.0, "HSE06": -16.0}], "agreement": {"margin": 2.0, "all methods": {"on_each_member's_sign": {"agree": 2, "disagree": 0}, "on_each_pair's_order": {"agree": 1, "disagree": 0}}, "HSE06 against r²SCAN": {"on_each_member's_sign": {"agree": 2, "disagree": 0}, "on_each_pair's_order": {"agree": 1, "disagree": 0}, "mean_difference": -5.0, "mean_absolute_difference_as_percent_of_the_mean_size": 35.7, "mean_absolute_difference_in_changes_between_members_as_percent_of_their_mean_size": 0.0}}}]}